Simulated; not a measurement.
{"formula": "MnSn3Te4", "space_group": "Cmmm", "property": "electric field gradients and quadrupole couplings", "method": {"name": "r²SCAN+rVV10", "program": "dft", "known_error": "In our tests on 74 crystals, none a known magnet or with a U, 83 quadrupole couplings lay typically 10% from the measured ones, but small ones can be far off, and in four salts with nearly degenerate d orbitals Fe's Mössbauer splittings were mostly 1.6 to 3 times too large."}, "notes": ["The gradients are for atoms at rest. Vzz is the tensor's principal value of largest size. A coupling is the size of eQVzz/h, for the isotope's tabulated quadrupole moment Q (Stone, IAEA, INDC(NDS)-0833, 2021). A site's number counts its element's sites in the structure's order.", "Spin–orbit coupling is left out, which can move the gradients at and beside Sn and Te. In our tests it moved some heavy elements' by next to nothing, and Bi's in Bi₂Se₃ by over half.", "The gradients are those of the magnetic state, whose order, uneven filling of the orbitals or slight distortion can give a site a gradient or an asymmetry that the structure's symmetry forbids. Where it makes a site's atoms differ, the largest is given. An NQR line leaves out the hyperfine field of that order, which would split it.", "The remaining notes are on the crystal's structure and ground state.", "r²SCAN+rVV10 can give a metal moments that are too large, or that the real one lacks, and can choose the wrong order."], "caution": "Some of these results are doubtful; see the notes after them.", "structure": {"cell": {"a": 8.782, "b": 12.382, "c": 4.391}, "sites": [["Mn", "2a", 0, 0, 0], ["Sn", "2b", 0.5, 0, 0], ["Sn", "4f", 0.25, 0.25, 0.5], ["Te", "4h", 0.2315, 0, 0.5], ["Te", "4i", 0, 0.2392, 0]], "relaxed_in": "r²SCAN+rVV10", "starting_structure": "a calculated one from the Alexandria database"}, "values": {"sites": {"Mn": {"Vzz_1e21_V_per_m2": 0.58, "asymmetry": 0.82, "Vzz_axis": "along a", "isotope": "55Mn", "quadrupole_coupling_size_MHz": 4.66, "highest_NQR_line_MHz": 1.27}, "Sn1": {"Vzz_1e21_V_per_m2": -0.71, "asymmetry": 0.6}, "Sn2": {"Vzz_1e21_V_per_m2": -0.35, "asymmetry": 0.43}, "Te1": {"Vzz_1e21_V_per_m2": 6.48, "asymmetry": 0.52}, "Te2": {"Vzz_1e21_V_per_m2": -5.4, "asymmetry": 0.02}}}, "ground_state": {"method": "r²SCAN+rVV10", "program": "dft", "energy_above_hull_meV_per_atom": 34, "magnetic_order": "antiferromagnetic"}, "notes_on_the_results": {"notes": ["By Löwdin's projections, Mn's d orbitals hold 5.37 electrons, and dxy + dx²−y² − (dxz + dyz)/2 − dz² is +0.01, with z along the axis of Vzz. These counts move charge from anions to cations, so they compare only between sites with like neighbours, and to about 0.03 electron. A positive imbalance makes Vzz more positive, but uneven p orbitals, which aren't counted, often outweigh it.", "At Sn1, Sn2, Te1 and Te2, a coarser mesh of k-points may change the gradient by up to a quarter, or by 0.04 × 10²¹ V/m² where it is small.", "Where the asymmetry is near 1, Vzz's sign and axis say little.", "The remaining notes are on the crystal's structure and ground state.", "The ground state's bands, in r²SCAN+rVV10, touch or overlap only slightly, and that functional can close a real gap."]}, "run_times": {"this_property": ["r²SCAN+rVV10 single point with electric field gradients, 2 runs (16 atoms, spin-polarised): 68 s (196 k-points) and 86 s (432 k-points) on 16 vCPUs (Intel Xeon).", "r²SCAN+rVV10 single point (16 atoms, 216 k-points, spin-polarised): 85 s on 16 vCPUs (Intel Xeon).", "Together these used 64 vCPU-minutes."]}}